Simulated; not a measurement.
{"material": "TiTe on ZnO(10-10)", "family": "contacts to zinc oxide and gallium oxide", "design": {"semiconductor": "ZnO", "face": "(10-10)", "contact": "TiTe"}, "name": "TiTe on ZnO(10-10)", "semiconductor": "ZnO", "semiconductor_face": "(10-10)", "contact": "TiTe", "contact_structure": "relaxed from COD 1539681", "contact_space_group": "P6_3/mmc", "spin": "none, so any magnetic order is left out", "terminating_element": null, "segregated_element": null, "method": "Periodic cells of alternating semiconductor and contact, each with two interfaces and its own orientation of the contact, which takes the strain. The learned potential PET-MAD chose each cell's endings and arrangement. Our DFT code then relaxed all but the semiconductor's middle in r²SCAN (PAW, 480 eV). A barrier joins r²SCAN's Fermi level to the bulk's HSE06 band edges through the electrostatic potential in that middle, with spin–orbit coupling in the valence edge. It and the interface energy are means of the cell's two interfaces. The interface energy is against the bulk semiconductor and the strained contact, whose strain energy is the learned potential's, at the chemical potentials given, which are in the middle of any range that is left free, and against the pure element for any added atoms. That with no reservoir has each cell at the potentials that favour it least, of those that the two crystals allow. A relaxation has settled once its forces are under 0.12 eV/Å and the next step promises under 0.03 eV, or once they are under 0.35 eV/Å and two steps have gained under 0.03 eV.", "check_against_measurements": {"summary": "This method failed its comparison with measurements on such contacts. Against published electron barriers of 28 contacts on ZnO and β-Ga₂O₃, it was 0.57 eV off (root mean square), and 0.28 eV too low on average. The difference between two contacts was 0.75 eV off, which is worse than the 0.25 eV of predicting none, as it makes barriers vary with the metal far more than measured ones do. Compounds and interface energies are unchecked. That comparison came before the search was made to favour stoichiometric faces, and a rerun of most of its cases was still worse than predicting none. The calculated gaps of ZnO and β-Ga₂O₃ are only 2.50 and 4.19 eV, against a measured 3.35 (as quoted in Allen's thesis, University of Canterbury, 2008) and 4.88 (as quoted by Mock et al., Physical Review B 96, 245205, 2017), so hole barriers are probably too low. So these values are this method's, and aren't known to be a real contact's.", "properties": {}}, "notes": ["every interface is clean and at 0 K; the search lets the outer 3 to 4 Å of each crystal mix, which for a reactive metal can take up most or all of the contact, as that may be only 11 Å thick", "the search is short and can miss the lowest arrangement, and the barriers have no image lowering or band bending", "the k-mesh is shifted to leave out the zone's centre, so states at a band's very edge aren't sampled; a negative barrier means that the Fermi level lies in the band, and its size is rough", "VASP supplied the band edges' small steps from the k-mesh to the true extrema, and the spin–orbit shift", "in choosing the cells, any more or less O than a stoichiometric face has was priced at whichever end of the semiconductor's range of chemical potentials favours it least"], "caution": "Some of these results are doubtful; see the notes after them.", "electron_barrier_eV": -0.43, "hole_barrier_eV": 2.93, "hse06_band_gap_eV": 2.5, "interface_energy_J_per_m2": -3.4, "interface_energy_with_no_reservoir_J_per_m2": -1.46, "values_are": "means over the cells", "cells_without_a_result": 0, "barrier_standard_error_eV": 0.45, "barrier_standard_error_is": "from the difference between a cell's two interfaces", "chemical_potentials_against_the_elements_eV": {"Zn": -1.64, "O": -1.64, "Ti": -0.69, "Te": -0.69}, "cells": [{"contact_face": "(0001)", "contact_strains_percent": [0.9, -6.0], "area_angstrom2": 33.8, "formula": "O32Te13Ti13Zn27", "electron_barrier_eV": -0.43, "hole_barrier_eV": 2.93, "interface_energy_J_per_m2": -3.4, "rough_electron_barriers_at_the_semiconductors_upper_and_lower_faces_from_the_field_in_its_middle_eV": [-0.88, 0.02], "k_mesh": [6, 6, 1], "largest_force_eV_per_angstrom": 0.109, "relaxation_settled": true, "thickest_mixed_layer_angstrom": 1.1, "contact_atoms": 26, "contact_atoms_over_3.6_angstrom_from_the_semiconductors": 18, "structure_from_the_learned_potential": {"lattice_angstrom": [[3.239, 5.226, 0.0], [-3.239, 5.226, 0.0], [3.031, 0.937, 39.335]], "species": ["Te", "Te", "Te", "Te", "O", "Ti", "Ti", "O", "O", "O", "O", "Zn", "Zn", "Zn", "O", "Zn", "O", "O", "O", "Zn", "Zn", "Zn", "O", "Zn", "O", "Zn", "O", "Zn", "O", "Zn", "O", "Zn", "O", "Zn", "O", "Zn", "O", "Zn", "O", "Zn", "O", "Zn", "O", "Zn", "O", "Zn", "O", "Zn", "O", "Zn", "O", "Zn", "O", "Zn", "Zn", "O", "O", "Zn", "O", "O", "Zn", "O", "Ti", "Ti", "O", "O", "Zn", "Te", "Te", "Te", "Ti", "Ti", "Ti", "Te", "Te", "Te", "Ti", "Ti", "Ti", "Te", "Te", "Te", "Ti", "Ti", "Ti"], "cartesian_positions_angstrom": [[-1.98, 5.803, -15.993], [1.262, 4.063, -16.0], [-1.975, 2.323, -15.988], [-0.004, 5.703, -12.552], [-0.007, 10.287, -11.644], [-1.761, 5.142, -10.579], [1.749, 5.143, -10.566], [1.615, 3.428, -10.052], [-1.621, 3.429, -10.056], [0.003, 5.803, -9.402], [-0.005, 0.697, -9.332], [-0.002, 7.761, -9.348], [-0.005, 2.682, -9.254], [-0.002, 5.224, -7.473], [-0.001, 8.436, -7.482], [-0.002, 10.408, -7.429], [-0.002, 3.247, -7.406], [1.618, 5.845, -6.552], [-1.622, 5.845, -6.553], [-1.611, 7.826, -6.51], [1.608, 7.826, -6.509], [1.618, 5.231, -4.658], [1.622, 3.252, -4.668], [-1.618, 5.231, -4.659], [-1.622, 3.253, -4.668], [0.0, 2.62, -3.74], [0.0, 0.64, -3.74], [0.0, 7.846, -3.74], [0.0, 5.866, -3.74], [0.0, 0.008, -1.87], [0.0, 8.479, -1.87], [0.0, 5.233, -1.87], [0.0, 3.253, -1.87], [1.619, 2.62, -0.935], [-1.619, 5.866, -0.935], [-1.619, 2.62, -0.935], [1.619, 5.866, -0.935], [-1.619, 5.233, 0.935], [-1.619, 3.253, 0.935], [1.619, 5.233, 0.935], [1.619, 3.253, 0.935], [0.0, 7.846, 1.87], [0.0, 5.866, 1.87], [0.0, 2.62, 1.87], [0.0, 0.64, 1.87], [0.0, 5.233, 3.74], [0.0, 3.253, 3.74], [0.0, 0.008, 3.74], [0.0, 8.479, 3.74], [-1.636, 2.6, 4.611], [1.62, 5.847, 4.728], [1.636, 2.607, 4.616], [-1.62, 5.854, 4.721], [-1.683, 5.191, 6.539], [1.684, 5.2, 6.554], [-1.738, 3.217, 6.51], [1.743, 3.224, 6.519], [0.0, 2.751, 7.112], [0.011, 0.788, 7.501], [-0.01, 5.568, 7.609], [-0.005, 7.78, 7.68], [0.023, 3.007, 9.213], [0.0, 4.841, 9.384], [0.012, 1.072, 9.44], [1.769, 5.344, 9.752], [-1.82, 5.18, 9.766], [0.189, 8.502, 9.912], [0.061, 1.536, 12.42], [0.058, 4.989, 12.442], [0.052, 8.486, 12.53], [-1.088, 6.703, 14.203], [2.157, 5.05, 14.197], [-1.048, 3.25, 14.221], [-2.195, 4.995, 16.07], [1.059, 3.259, 16.058], [1.042, 6.744, 16.072], [-1.069, 6.742, 17.886], [2.171, 4.997, 17.888], [-1.059, 3.256, 17.886], [0.057, 4.999, 19.712], [0.061, 8.483, 19.71], [0.059, 1.515, 19.712], [-1.056, 6.745, 21.582], [2.182, 4.998, 21.581], [-1.05, 3.25, 21.584]]}, "structure_relaxed_in_r2scan": {"lattice_angstrom": [[3.239, 5.226, 0.0], [-3.239, 5.226, 0.0], [3.025, 0.937, 39.341]], "species": ["Te", "Te", "Te", "Te", "O", "Ti", "Ti", "O", "O", "O", "O", "Zn", "Zn", "Zn", "O", "Zn", "O", "O", "O", "Zn", "Zn", "Zn", "O", "Zn", "O", "Zn", "O", "Zn", "O", "Zn", "O", "Zn", "O", "Zn", "O", "Zn", "O", "Zn", "O", "Zn", "O", "Zn", "O", "Zn", "O", "Zn", "O", "Zn", "O", "Zn", "O", "Zn", "O", "Zn", "Zn", "O", "O", "Zn", "O", "O", "Zn", "O", "Ti", "Ti", "O", "O", "Zn", "Te", "Te", "Te", "Ti", "Ti", "Ti", "Te", "Te", "Te", "Ti", "Ti", "Ti", "Te", "Te", "Te", "Ti", "Ti", "Ti"], "cartesian_positions_angstrom": [[-1.976, 5.807, -16.02], [1.274, 4.065, -16.012], [-1.965, 2.324, -16.001], [-0.009, 5.781, -12.516], [-0.01, 10.262, -11.636], [-1.769, 5.139, -10.585], [1.75, 5.14, -10.576], [1.613, 3.431, -10.033], [-1.623, 3.433, -10.035], [0.003, 5.797, -9.385], [-0.005, 0.721, -9.335], [-0.004, 7.748, -9.371], [-0.006, 2.693, -9.257], [-0.001, 5.222, -7.486], [-0.002, 8.439, -7.486], [-0.001, 10.411, -7.457], [-0.002, 3.248, -7.394], [1.622, 5.846, -6.554], [-1.624, 5.846, -6.555], [-1.608, 7.826, -6.517], [1.604, 7.826, -6.516], [1.618, 5.23, -4.667], [1.622, 3.252, -4.665], [-1.618, 5.231, -4.668], [-1.623, 3.252, -4.664], [0.0, 2.62, -3.74], [0.0, 0.64, -3.74], [0.0, 7.846, -3.74], [0.0, 5.866, -3.74], [0.0, 0.008, -1.87], [0.0, 8.479, -1.87], [0.0, 5.233, -1.87], [0.0, 3.253, -1.87], [1.619, 2.62, -0.935], [-1.619, 5.866, -0.935], [-1.619, 2.62, -0.935], [1.619, 5.866, -0.935], [-1.619, 5.233, 0.935], [-1.619, 3.253, 0.935], [1.619, 5.233, 0.935], [1.619, 3.253, 0.935], [0.0, 7.846, 1.87], [0.0, 5.866, 1.87], [0.0, 2.62, 1.87], [0.0, 0.64, 1.87], [0.0, 5.233, 3.74], [0.0, 3.253, 3.74], [0.0, 0.008, 3.74], [0.0, 8.479, 3.74], [-1.639, 2.603, 4.633], [1.621, 5.849, 4.721], [1.64, 2.605, 4.635], [-1.62, 5.85, 4.72], [-1.674, 5.204, 6.564], [1.696, 5.203, 6.564], [-1.734, 3.226, 6.517], [1.753, 3.224, 6.521], [0.008, 2.765, 7.137], [0.012, 0.808, 7.508], [0.013, 5.567, 7.614], [0.012, 7.761, 7.693], [0.001, 3.023, 9.212], [0.021, 4.838, 9.423], [0.016, 1.079, 9.47], [1.836, 5.233, 9.733], [-1.783, 5.259, 9.749], [0.02, 8.521, 9.927], [0.031, 1.534, 12.429], [0.049, 5.014, 12.443], [0.045, 8.49, 12.53], [-1.109, 6.712, 14.202], [2.147, 5.031, 14.21], [-1.046, 3.27, 14.216], [-2.208, 4.999, 16.068], [1.047, 3.262, 16.067], [1.033, 6.755, 16.063], [-1.078, 6.743, 17.876], [2.16, 5.01, 17.873], [-1.067, 3.263, 17.872], [0.054, 5.004, 19.702], [0.052, 8.488, 19.697], [0.05, 1.52, 19.703], [-1.06, 6.748, 21.574], [2.19, 4.997, 21.585], [-1.043, 3.264, 21.583]]}}], "notes_on_the_results": {"notes": ["in cell 1 one or more of the contact's atoms have at least four O neighbours, as in their oxide, which the mixed layer's thickness can miss; the barrier is that of this reacted interface", "in cell 1 the two interfaces together hold much more O than the semiconductor's formula gives, as the search could add and remove atoms; a real contact with less O to draw on could have another barrier", "at electron barriers under 0.37 eV the Fermi level is inside r²SCAN's own conduction band, whose electrons may hold the barrier up", "a negative interface energy may mean that the two crystals gain by reacting, or may come from where a free chemical potential was put in its range. The barrier is that of the arrangements found, and another search could give a different one", "the search could add or remove atoms at the chemical potentials given, as if from a reservoir, and the interface energy includes what that gained; had the two crystals been their only source, with pure elements left over, the same cells would give −1.46 J/m², or less if those elements reacted in turn"]}, "run_times": ["structure search with the learned potential PET-MAD (85 atoms): 577 s on 16 vCPUs (AMD EPYC).", "r²SCAN relaxation in our DFT code (85 atoms): 81 s on 16 vCPUs (AMD EPYC).", "r²SCAN single point in our DFT code (85 atoms): 358 s on 16 vCPUs (AMD EPYC)."]}